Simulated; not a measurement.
{"formula": "KLaTe2", "space_group": "R-3m", "property": "point defect", "of": {"defect": "N on Te's site"}, "method": {"name": "r²SCAN+rVV10 supercell at one k-point, searched from several starting structures in PBEsol, corrected for its size, and set against HSE06's band edges", "program": "VASP 6.6.1, with our DFT code for the band edges and the permittivity, and pydefect 0.10.1 for the correction", "known_error": "Twenty-four acceptors' levels were 0.26 eV from measured ones on average, and mostly too deep, and localised holes were up to 0.8 eV too deep; formation energies were 0.5 eV off for Schottky and Frenkel pairs, nearly all in halides, and a like calculation of neutral oxygen vacancies was 0.8 eV off."}, "notes": ["Charges from +3 to −1 were calculated, in a supercell of 48 atoms whose images lie 12.7 Å apart. There, at one mean-value k-point, away from Γ, VASP relaxed 15 defect structures with PBEsol, and then, with r²SCAN+rVV10, the best at each charge that the defect held. A relaxation stops, often at its first step in the second functional, once it is predicted to gain under 4 meV more in the first or 8 meV in the second, and that gain is counted. One that runs out of steps may have up to 50 meV left. The size correction (after Kumagai and Oba) uses a static permittivity of 7.5 to 13.7 by axis.", "N₂ is taken as no richer than at 1000 K and 1 bar, and all else is at 0 K.", "The remaining notes are on the crystal's structure and ground state.", "The gap in r²SCAN+rVV10 is typically 20 to 30% too narrow, by our tests.", "With spin–orbit coupling a gap in r²SCAN+rVV10 is usually too narrow, so it needn't be nearer the real one than the gap without."], "caution": "Some of these results are doubtful; see the notes after them.", "values": {"host_band_gap_eV": 2.2, "stable_charges": [2, 1, 0, -1], "transition_levels": [{"charges": "+2/+1", "above_valence_band_eV": 0.02, "below_conduction_band_eV": 2.18}, {"charges": "+1/0", "above_valence_band_eV": null, "below_conduction_band_eV": null}, {"charges": "0/-1", "above_valence_band_eV": 0.36, "below_conduction_band_eV": 1.85, "kind": "hole localised at the defect"}], "formation_energy_with_fermi_level_at_valence_band_top_eV": {"+2": 1.8, "+1": 1.82, "0": 1.89, "-1": 2.25}, "formation_energy_with_fermi_level_in_mid_gap_eV": 1.15, "growth_for_these_energies": {"favours_the_defect": "most", "chemical_potentials_from_elements_at_0_K_eV": {"N": -1.03, "Te": -1.8}, "in_equilibrium_with": ["N₂ gas at 1000 K and 1 bar", "solid K₂Te from the Materials Project", "solid La₄N₂Te₃ from the Materials Project"]}, "unpaired_electrons": {"+2": 1, "+1": 0, "0": 1, "-1": 0}}, "structure": {"cell": {"a": 4.686, "c": 24.219}, "sites": [["K", "3a", 0, 0, 0], ["La", "3b", 0, 0, 0.5], ["Te", "6c", 0, 0, 0.2402]], "relaxed_in": "r²SCAN+rVV10", "starting_structure": "a measured one from the Crystallography Open Database"}, "ground_state": {"method": "r²SCAN+rVV10", "program": "our DFT code", "energy_above_hull_meV_per_atom": 0, "magnetic_order": "none"}, "notes_on_the_results": {"notes": ["Aligned by the mean electrostatic potential, HSE06's valence-band top lies 0.18 eV below r²SCAN+rVV10's, and its conduction-band bottom 0.11 eV above r²SCAN+rVV10's, whose gap is 1.91 eV with the supercell's settings. These values leave out spin–orbit coupling, which narrows the ground state's gap by 0.25 eV. Unless it is said below, a deep level stays put while those edges move, so its depth changes by that edge's shift.", "The level (+1/0) isn't settled, since if the localised hole comes out too deep, it comes out too near the valence band. The crossing (+1/−1) doesn't depend on that, and lies 0.21 eV above the valence-band top. At the level (0/−1) the hole is localised on a pair of Te that were 4.76 Å apart. Its energy is taken from the orbital that it empties, in the distorted cell with that orbital filled, since r²SCAN would spread it out, and moves with the valence-band top from r²SCAN to HSE06. In our tests holes that spread this far over their neighbours came out 0.2 to 0.3 eV too deep in a cell of the usual size.", "At a charge of −1, it has 3 La at 2.31 Å, where Te had 3 La at 3.24 Å and 3 K at 3.52 Å (of which 3 K are now 4.51 to 4.53 Å away), and lies 1.2 Å off the site. At a charge of +1, it has 1 Te at 2.12 Å and 2 La at 2.30 Å, where Te had 3 La at 3.24 Å and 3 K at 3.52 Å (of which 3 K are now 4.57 to 5.82 Å away and 1 La is now 4.38 Å away), and lies 2.5 Å off the site. At a charge of +2, with one unpaired electron and 65% of the atoms' spin on one N, it has 1 Te at 2.03 Å and 2 La at 2.45 Å, where Te had 3 La at 3.24 Å and 3 K at 3.52 Å (of which 3 K are now 4.56 to 5.84 Å away and 1 La is now 4.45 Å away), and lies 2.5 Å off the site. At a charge of 0 the defect has the localised hole. It is shared by two Te, which close from 4.76 to 4.54 Å and hold 30% of its orbital each.", "The following capture's numbers are only for information, and aren't settled, since the carrier is loosely trapped, and in GaN such a one's emission came out 0.8 eV too low. At a charge of 0 the defect can capture an electron from the conduction-band bottom, which frees 1.85 eV. The atoms then move, by 3.6 amu^½ Å in mass-weighted distance, and give 0.35 eV to phonons, so the emission peaks at 1.49 eV. Of that relaxation, 0.16 eV is the correction for the cell's size, mostly for the ions' polarisation beyond it. The motion and its forces are only those within the cell. By the forces that set off that motion, the phonons' mean energy is 18 meV, and so the Huang–Rhys factor is 19. That makes the band 0.19 eV wide at half its height in the cold, and 0.32 eV at 300 K. The two states' parabolas cross 1.6 eV up, which is the classical barrier to capture without light. Any error in HSE06's gap passes into these energies.", "Much of the conduction-band bottom lies on La, whose 4f levels r²SCAN+rVV10 misplaces, so the defect's levels are less sure than usual. That near the valence-band top, and at so high a charge, (+2/+1) may not lie in the gap at all, given the error of the correction for the cell's size.", "These numbers aren't settled, and are only for information. Counted from the valence-band top, the runs put the level (+1/0) at 0.07 eV.", "The level (+2/+1) lies inside r²SCAN's own valence band, and would leave the gap if it moved with that edge to HSE06's. The charges +1 and 0 are stable by 0.15 eV at most, which is within this method's error, so they may not all be stable. At a charge of +1 and +2 it has moved so far that it is really an interstitial beside a vacancy. Only the nearest neighbours are listed, so longer bonds may be left out."]}, "run_times": {"this_property": ["Our DFT code, r²SCAN single point, 2 runs (4 atoms): 5 s (64 k-points) and 7 s (256 k-points) on 4 vCPUs (AMD EPYC).", "Our DFT code, r²SCAN single point with band energies, 2 runs (4 atoms, 64 k-points): 5 s (bands at 13 k-points) and 7 s (bands at 48 k-points) on 4 vCPUs (AMD EPYC).", "Our DFT code, HSE06 single point with band energies (4 atoms, 64 k-points, bands at 1 k-point): 24 s on 16 vCPUs (AMD EPYC).", "Our DFT code, r²SCAN single point with band energies (4 atoms, 108 k-points, bands at 4 k-points): 6 s on 4 vCPUs (AMD EPYC).", "Our DFT code, r²SCAN DFPT Γ-point phonons, permittivity and Born charges with their ground state (4 atoms, 108 k-points, further k-points of its own for the field's response): 29 s on 4 vCPUs (AMD EPYC).", "pydefect, finite-size charge corrections, 19 runs: 2 to 3 s each on 4 vCPUs, summing to 45 s.", "Its runs, timed or not, include those on the perfect crystal, and any on an element, but not those behind its hull of competing phases."]}}